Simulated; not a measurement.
{"formula": "Li3CePa2Te6", "space_group": "C2/m", "property": "magnetic ground state among collinear orders", "method": {"name": "r²SCAN+rVV10", "program": "dft", "known_error": "On compounds of Ce, Yb and the actinides in our tests, it told rightly whether a magnet has a net moment or is an antiferromagnet in 29 of 41, and gave moments to 30 of 43 that have no magnetic order. Its competing phases and elements may have used any of our builds. Put on one zero, their energies agreed within 0.13 meV per atom in nine of ten, but about one magnetic run in fifty ended in another state."}, "notes": ["The moments are spins alone, and a site's is that within a sphere whose radius is about 0.4 of its atom's shortest bond.", "The values with spin–orbit coupling rest on a further run, with no atom moved and the spins started along c. All the others leave it out. A small change in Ce's spin doesn't show that the coupling matters little.", "The polarisation is averaged over about 0.1 eV.", "Few compounds of Pa have been made, so a missing competing phase is likelier than usual.", "r²SCAN leaves the 4f electron of trivalent Ce at the Fermi level, which can make an insulator a metal. A partly filled 4f shell has several states in r²SCAN, and a calculation can end in one that is up to 0.1 eV per atom above the lowest.", "A partly filled 5f shell has several states in r²SCAN, and a calculation can end in one that is up to 0.1 eV per atom above the lowest, with another gap and another ranking of the magnetic orders. In our tests, r²SCAN's volumes for metals with moments on uranium, plutonium or americium ran from 6% too small to 15% too large.", "r²SCAN+rVV10 can give a metal moments that are too large, or that the real one lacks, and can choose the wrong order.", "The moment on Ce is the spin alone, without the orbital moment, which opposes the spin and is usually larger."], "caution": "Some of these results are doubtful; see the notes after them.", "structure": {"cell": {"a": 7.464, "b": 13.206, "c": 7.604, "beta": 109.67}, "sites": [["Li", "2a", 0, 0, 0], ["Li", "4g", 0, 0.3347, 0], ["Ce", "2d", 0, 0.5, 0.5], ["Pa", "4h", 0, 0.1692, 0.5], ["Te", "4i", 0.2454, 0, 0.7631], ["Te", "8j", 0.2419, 0.1694, 0.2345]], "relaxed_in": "r²SCAN+rVV10", "starting_structure": "a calculated one from the Alexandria database"}, "values": {"magnetic_order": "ferromagnetic", "kind_of_order_is_decided_in_this_method": true, "net_moment_μB_per_formula_unit": 4.91, "magnetisation_T": 0.16, "site_moments_μB": {"Ce": 1.2, "Pa": 1.41}, "spin_polarisation_at_fermi_level_percent": 87, "with_spin_orbit": {"sizes_of_spin_moments_μB": {"Ce": 1.19, "Pa": 1.28}, "net_spin_moment_μB_per_formula_unit": 4.72}, "without_it_on_the_same_k_points": {"sizes_of_spin_moments_μB": {"Ce": 1.2, "Pa": 1.4}, "net_spin_moment_μB_per_formula_unit": 4.91}, "list_of_orders": [{"order": "spins opposed in none of the Pa–Pa pairs at 4.33 Å, none at 4.36 Å, all at 7.60 Å and none of the Ce–Pa pairs at 4.34 Å", "energy_meV_per_magnetic_atom": -3.1}, {"order": "parallel spins", "energy_meV_per_magnetic_atom": 0}, {"order": "spins opposed in 1/4 of the Pa–Pa pairs at 4.33 Å, half at 4.36 Å, 1/4 at 7.60 Å and 1/3 of the Ce–Pa pairs at 4.34 Å", "energy_meV_per_magnetic_atom": 24}, {"order": "spins opposed in all of the Pa–Pa pairs at 4.33 Å, none at 4.36 Å, all at 7.60 Å and 1/3 of the Ce–Pa pairs at 4.34 Å", "energy_meV_per_magnetic_atom": 51}]}, "ground_state": {"method": "r²SCAN+rVV10", "program": "dft", "energy_above_hull_meV_per_atom": 45}, "notes_on_the_results": {"notes": ["By their coarse meshes of k-points, the list's energies can be several meV off.", "The moments on protactinium are the spins alone, without the orbital moment, which opposes the spin and is usually as large or larger. The real moments on protactinium, and their order, may be quite different, and in many such metals they vanish.", "This is the lowest state found from 16 collinear starts. The list's distances and energies, per Ce or Pa atom, are from rougher runs with fewer k-points, on the structure relaxed from parallel spins. With the two compared states relaxed and with the full k-points, the best other state lies 4.4 meV per Ce or Pa atom higher. The list leaves out further states, from +2.0 up.", "It isn't a half-metal: the minority spin has a gap of 1.52 eV, but the Fermi level lies 0.18 eV above it. DFT can miss strong correlation in the 5f bands of protactinium, so the real states at the Fermi level may be quite different."]}}